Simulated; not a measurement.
{"formula": "Y2Cu4InGa3", "space_group": "P-4m2", "property": "optical response and colour of a metal", "method": {"name": "r²SCAN", "program": "dft", "known_error": "In our tests on 21 metals, its reflectance near 633 nm missed the measured one by 4 percentage points in the median, but by 19 to 28 in copper, TiN and AuAl₂, and in an earlier test by 38 in VN."}, "notes": ["The spectrum is that of independent particles, without local fields or spin–orbit coupling. The free electrons' damping isn't calculated, but taken as 0.1 eV. The transitions between bands are smeared by 0.1 eV, and their lifetimes, which would smooth peaks and dips, are left out.", "A reflectance is a flat surface's at normal incidence, and the colour is that of its mirror reflection in daylight. They and ε are means over polarisations. The film is free-standing and has that mean ε, and the sunlight is AM1.5G. The sphere is far smaller than the wavelength, and a value for a range is a mean over photon energy. The dip is the lowest clear local minimum from 390 to 750 nm, and its place is only rough.", "r²SCAN puts the filled d bands of Cu too high, so any transitions from them begin too low, in a true metal by some tenths of an eV.", "The lowest plasmon is taken as the first energy at which ε₁ rises through zero with an ε₂ under 2, or under 5 if that zero is sharp. The strongest peak of energy loss can lie far higher. Over 8 eV ε₁ often grazes zero, so the plasmon can be many eV wide, and another zero could have counted. Its energy hasn't been tested against measurement."], "structure": {"cell": {"a": 4.152, "c": 10.197}, "sites": [["Y", "2g", 0, 0.5, 0.2354], ["Cu", "1a", 0, 0, 0], ["Cu", "1b", 0.5, 0.5, 0], ["Cu", "2g", 0, 0.5, 0.6469], ["In", "1c", 0.5, 0.5, 0.5], ["Ga", "1d", 0, 0, 0.5], ["Ga", "2g", 0, 0.5, 0.8772]], "relaxed_in": "r²SCAN", "starting_structure": "a calculated one from the Alexandria database"}, "values": {"unscreened_plasma_energy_of_free_electrons_eV": 5.77, "least_unscreened_plasma_energy_over_polarisations_eV": 5.41, "polarisation_of_plasmon_and_onset": "none, as they are those of the mean ε", "lowest_plasmon_eV": 13.49, "interband_onset_eV": null, "reflectance_percent": {"450 nm": 44, "550 nm": 45, "633 nm": 63, "650 nm": 67}, "permittivity_at_633_nm": {"ε1": -7.4, "ε2": 8.3}, "dip_in_reflectance": {"wavelength_nm": 400, "reflectance_percent": 39}, "interband_ε2": {"0.5 eV": 61, "0.75 eV": 35, "1 eV": 27, "1.25 eV": 19, "1.5 eV": 19, "2 eV": 7.6, "3 eV": 9.3, "5 eV": 7.7}, "plasmonic_quality_−ε1/ε2_at_633_nm": 0.89, "colour_CIELAB": {"L*": 75, "a*": 10, "b*": 5, "C*": 12}, "sunlight_absorbed_by_an_opaque_piece_percent": 35, "daylight_through_a_10_nm_film_percent": 42, "width_of_hyperbolic_range_eV": 0.0, "absorption_of_a_small_sphere_in_water_um2_per_um3": {"400 to 700 nm": 24, "700 to 1350 nm": 4.6}, "mean_interband_ε2_from_800_to_2500_nm": 29}, "ground_state": {"method": "r²SCAN", "program": "dft", "energy_above_hull_meV_per_atom": 24, "magnetic_order": "none"}, "notes_on_the_results": {"notes": ["The free electrons' plasma energy is 5.77 eV (5.9 across c and 5.4 along c). The mean ε₁ first rises through zero at 2.33 eV, but with an ε₂ of 9.9 that is too damped to count as a plasmon. The lowest zero that is sharp, or has little loss, is the plasmon at 13.49 eV.", "Up to 8 eV, the mean ε₂ of the transitions between bands has a local peak of 12 at 3.5 eV. It is already over 1 at 0.3 eV, the lowest energy that is looked at, so no onset is given. A clear window, in which it stays under 1 just above the plasmon, is looked for only where the plasmon lies under 5 eV.", "At 633 nm, depending on the polarisation, it reflects 62% across c and 66% along c, a contrast of 4 points.", "Between 0.5 and 5 eV, a small sphere of it in water absorbs with its most prominent peak at 2.24 eV, where its cross-section for each volume is 29 μm² per μm³ and ε is −3.3 + 5.3i for the polarisation that absorbs most. By 5 eV that cross-section has risen further, to 68. The sphere's plasmon needs ε₁ near −3.5 and a small ε₂.", "From 2.25 eV to 3.04 eV, ε₁ is negative for one polarisation and positive for another. But to count as hyperbolic it has to be larger in size than ε₂ in both, and no such range is 0.05 eV wide. Within that stretch it comes nearest at 2.72 eV, where ε is −2.4 + 11i across c and 2.7 + 8.5i along c."]}, "run_times": {"this_property": ["r²SCAN single point with independent-particle optics (10 atoms, 384 k-points, 192-point k-mesh for the optics, 141 bands, k·p interpolation between the k-points): 99 s on 4 vCPUs (AMD EPYC)."]}}